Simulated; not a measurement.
{"formula": "Ca2Au5Si", "space_group": "I4mm", "property": "Mössbauer parameters", "of": {"nucleus": "197Au"}, "method": {"name": "r²SCAN", "program": "dft", "known_error": "Those of linear gold(I) were 11 to 38% too small, and those of square-planar gold(III) up to 1.9 mm/s off, most of all where the measured one is near zero."}, "notes": ["Spin–orbit coupling is left out, which can move the gradients at and beside Au. In our tests it moved some heavy elements' by next to nothing, and Bi's in Bi₂Se₃ by over half.", "Where the asymmetry is near 1, the signs and Vzz's axis say little.", "The line was fitted to shifts from −1.47 to +2.45 mm/s, so one outside that range may be further off."], "values": {"sites": {"Au1": {"isomer_shift_mm_per_s": null, "quadrupole_splitting_mm_per_s": -1.26, "Vzz_1e21_V_per_m2": -11.9, "asymmetry": 0, "Vzz_axis": "along c (towards a neighbouring Si)"}, "Au2": {"isomer_shift_mm_per_s": null, "quadrupole_splitting_mm_per_s": -3.32, "Vzz_1e21_V_per_m2": -28.0, "asymmetry": 0.87, "Vzz_axis": "towards a neighbouring Si"}}}, "structure": {"cell": {"a": 6.154, "c": 9.808}, "sites": [["Ca", "4b", 0, 0.5, 0], ["Au", "2a", 0, 0, 0.0816], ["Au", "8c", 0.2405, 0.2405, 0.2594], ["Si", "2a", 0, 0, 0.845]], "relaxed_in": "r²SCAN", "starting_structure": "a calculated one from the Alexandria database"}, "ground_state": {"method": "r²SCAN", "program": "dft", "energy_above_hull_meV_per_atom": 104, "magnetic_order": "none"}, "notes_on_the_results": {"notes": ["The parameters are for atoms at rest. Velocities are for the γ ray of 77.3 keV. The splitting has the sign of eQVzz, for the ground level's tabulated quadrupole moment Q of +547 mb (Stone, IAEA, INDC(NDS)-0833, 2021). A site's number counts its element's sites in the structure's order.", "At Au1 the isomer shift comes out as +4.69 mm/s.", "At Au2 the isomer shift comes out as +4.37 mm/s.", "By Löwdin's projections in the DFT code, Au1's d orbitals hold 9.62 electrons, and dxy + dx²−y² − (dxz + dyz)/2 − dz² is +0.09, with z along the axis of Vzz; Au2's d orbitals hold 9.70 electrons, and dxy + dx²−y² − (dxz + dyz)/2 − dz² is +0.10, with z along the axis of Vzz. These counts move charge from anions to cations, so they compare only between sites with like neighbours, and to about 0.03 electron. A positive imbalance makes Vzz more positive, but uneven p orbitals, which aren't counted, often outweigh it.", "The isomer shift is against a source in Pt, from the density at the nucleus by a straight line that is fitted to the measured shifts of 12 sites. It misses those by nearly a fifth of their range, so the shift isn't given as a value."]}, "run_times": {"this_property": ["r²SCAN single point with electric field gradients (8 atoms, 2,400 k-points): 88 s on 4 vCPUs (Intel Xeon).", "r²SCAN single point with electric field gradients on a coarser k-mesh as a check (8 atoms, 1,024 k-points): 2.7 min on 4 vCPUs (Intel Xeon).", "r²SCAN single point (8 atoms, 8×8×8 k-mesh): 23 s on 4 vCPUs (AMD EPYC).", "Together these used 18 vCPU-minutes."]}}